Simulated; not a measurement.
{"formula": "La2CuIrO6", "space_group": "P-1", "property": "Bader charges", "method": {"name": "r²SCAN+U (U = 3 eV on Cu), with Bader's analysis of the density", "program": "our DFT code", "known_error": "In our tests on over 100 crystals, our DFT code's and VASP's mean charges of an element differed by 0.01 e in the median, and by about 0.3 e at most, in perchlorates, where our DFT code's match a calculation with all the electrons."}, "notes": ["Sites are numbered by element in the order of the structure's list, and are given only where an element's atoms differ by 0.05 e or more.", "A Bader charge is not an oxidation state: in a salt it's usually smaller, and in an alloy it also counts how the atoms share the space.", "Our own script averages the atoms' charges, and gives any maximum of the density on a bond between two like atoms of a non-metal or metalloid to those atoms.", "Electrons between the atoms, as in an electride, count as an atom's unless the density has a maximum there.", "The values leave out spin–orbit coupling.", "The remaining notes are on the crystal's structure and ground state.", "The ground state's two gaps alone don't show whether spin–orbit coupling has inverted the bands.", "The magnetic orders were compared without spin–orbit coupling, which is strong on Ir, and can change which is lowest.", "r²SCAN+U can choose the wrong magnetic order, or give one to a crystal that really has none."], "caution": "The crystal's structure or ground state is in some doubt; see the notes after the results.", "structure": {"cell": {"a": 5.557, "b": 5.997, "c": 7.627, "alpha": 90.16, "beta": 89.57, "gamma": 93.97}, "sites": [["La", "2i", 0.0124, 0.4334, 0.25], ["La", "2i", 0.4774, 0.9367, 0.2495], ["Cu", "1a", 0, 0, 0], ["Cu", "1h", 0.5, 0.5, 0.5], ["Ir", "1b", 0, 0, 0.5], ["Ir", "1e", 0.5, 0.5, 0], ["O", "2i", 0.0924, 0.973, 0.75], ["O", "2i", 0.1749, 0.7164, 0.4505], ["O", "2i", 0.2161, 0.6853, 0.0421], ["O", "2i", 0.3022, 0.1958, 0.4532], ["O", "2i", 0.3094, 0.2004, 0.0466], ["O", "2i", 0.4092, 0.466, 0.7491]], "relaxed_in": "r²SCAN+U (U = 3 eV on Cu)", "starting_structure": "a calculated one from the Open Quantum Materials Database"}, "values": {"mean_charges_e": {"La": 2.16, "Cu": 1.14, "Ir": 1.71, "O": -1.2}, "charges_of_unlike_sites_e": {"O1": -1.17, "O2": -1.23, "O3": -1.22, "O4": -1.19, "O5": -1.2, "O6": -1.17}, "mean_basin_volumes_Å3": {"La": 17.4, "Cu": 9.2, "Ir": 11.9, "O": 11.8}}, "ground_state": {"method": "r²SCAN+U", "program": "our DFT code", "energy_above_hull_meV_per_atom": 22, "magnetic_order": "ferromagnetic", "kind_of_order_is_decided_in_this_method": false}, "notes_on_the_results": {"notes": ["The remaining notes are on the crystal's structure and ground state.", "The magnetic order is undecided, since the lowest states are too close to rank with confidence.", "The crystal comes out as a metal with its U, which suits insulators: a U favours moments, and an order of charges or orbitals that would open a gap can be missed."]}, "run_times": {"this_property": ["Our DFT code, r²SCAN+U single point with Bader charges (20 atoms, 480 k-points, spin-polarised): 3.3 min on 16 vCPUs (AMD EPYC)."]}}